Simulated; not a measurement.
{"material": "amorphous SiO₂/largely crystalline HfO₂ with an oxide layer of 75% Sn and 25% Ge", "family": "dipole layers between amorphous silica and largely crystalline hafnia", "design": {"dopant": "Sn", "codopant": "Ge", "share": 25}, "added_cations_1e14_per_cm2": {"Ge": 1.81, "Sn": 5.44}, "method": "Learned potentials made this structure. NEP89 quenched the two films, and PET-MAD relaxed them, and then, with every mass set to 25 u, melted the middle of the stack at 5000 K, held it at 3200 K for 4.5 ps, cooled it to 1400 K in 9 ps and then to 100 K, and relaxed it. r²SCAN at 500 eV (PAW, Γ point, dipole correction) then relaxed it for up to 12 steps, towards 0.12 eV/Å. Atoms tagged 0 stayed where the potentials put them, and those tagged 2 moved as one body. The undoped stacks' and crystalline oxides' values were calculated beforehand in the DFT code, with the same PAW files. A threshold shift is the vacuum step of a blank, which is the same stack with a layer of HfO₂, less this stack's.", "check_against_measurements": "This method missed its check: for six elements, differences between mean shifts were 0.32 V off, where 0.25 was allowed and predicting no change gives 0.44. That supports a large change's direction, and not its size. The other quantities are unchecked. No measured shift was compared for Ge. No measured shift was compared for Sn.", "limits": "There is no silicon channel, gate metal or fixed charge, and the layer was put at the interface by hand. The potentials have no explicit long-range electrostatics. PET-MAD's energies favour large dipoles more than r²SCAN's do, so it probably exaggerates differences between layers. The slab's free faces can set its gap. The melt's height is fixed by an assumed volume for each oxide, which the added thickness mostly repeats.", "note": "This is one small glass. Its step scatters from glass to glass by 0.6 to 1.2 V, depending on the layer, so only the mean of many is a prediction. A state's shares are as the DFT code divides it among the atoms, and another division would give other shares.", "zero_of_the_shifts": "The blank only adds HfO₂ to HfO₂, which should shift nothing, yet its vacuum step lies 0.26 ± 0.05 V from that of the stack with no layer, for an unknown cause. So the zero of these shifts is unsure by about that much, and those from the blank were mostly more negative than the measured ones.", "threshold_shift_of_all_cells_V": {"mean": 0.03, "standard_error": 0.074, "cells": 123, "mean_from_the_stack_with_no_layer": 0.295}, "r2SCAN": {"vacuum_step_hafnia_less_silica_eV": -2.042, "slab_gap_eV": 2.68, "highest_filled_state_shares": {"O": 0.96, "Si": 0.0, "Hf": 0.02, "Ge": 0.01, "Sn": 0.01}, "lowest_empty_state_shares": {"O": 0.58, "Si": 0.02, "Hf": 0.05, "Ge": 0.0, "Sn": 0.34}, "threshold_shift_V": 1.268, "largest_force_left_eV_per_angstrom": 0.124, "dopants": {"Ge": {"effective_coordination_number": 3.93, "oxygen_bond_angstrom": 1.75, "share_of_its_oxygens_on_Si": 0.0, "share_of_its_oxygens_on_Hf": 0.38}, "Sn": {"effective_coordination_number": 4.68, "oxygen_bond_angstrom": 2.0, "share_of_its_oxygens_on_Si": 0.25, "share_of_its_oxygens_on_Hf": 0.5}}, "Si_O_Si_bridges": 45, "oxygens_on_one_Si": 6, "O_O_bonds": 0}, "structure_from_the_learned_potentials": {"cell_angstrom": [10.5, 10.5, 29.0], "elements": "O O O O O O Si O O O O Si O Si O O O O O O Si Si O O O Si O O Si Si O O Si O O O Si Si O O O Si O Si O Si O O O O O Si Si Si O O Si Si O Si O Si O Si O O O Si O O O Si O O O Hf O O O Hf Hf Hf O O O Hf Hf O O O O O O O O O O O Hf O O Hf O Hf O Hf O O Hf Hf O O Hf O O Hf Hf Hf O O O O O Hf Hf Hf O O O O O O Hf O O O Hf Hf O O Hf Hf O O O O O Ge Sn Ge O O Sn O O Sn Sn O Sn O O O O O O Sn O O", "tags": "100011010110110101000100011010111101001101001011100110001101101100100010121122221211212212122221111112212112212121122112222121111212211211122212111111111111111111111111", "positions_angstrom": [[7.901, 10.097, 13.662], [0.661, 9.747, 8.029], [6.392, 0.08, 5.764], [7.056, 6.276, 7.654], [9.765, 9.83, 11.343], [6.604, 4.463, 9.571], [3.548, 4.322, 8.275], [9.64, 1.669, 18.243], [1.014, 5.761, 5.406], [1.816, 9.177, 10.545], [7.288, 2.784, 13.959], [2.032, 4.522, 5.705], [1.812, 6.826, 11.756], [6.739, 9.245, 9.767], [0.21, 8.219, 5.911], [8.594, 2.012, 9.252], [8.786, 9.761, 6.753], [3.674, 5.324, 9.527], [6.623, 9.384, 8.178], [3.448, 2.837, 8.923], [7.683, 5.137, 8.584], [4.95, 8.046, 11.858], [4.848, 4.446, 7.306], [6.923, 8.059, 5.828], [3.56, 4.6, 5.053], [10.269, 6.205, 9.387], [5.002, 4.06, 11.566], [0.083, 6.417, 7.817], [1.572, 10.222, 9.332], [8.781, 2.547, 7.778], [7.913, 8.231, 10.155], [2.566, 4.491, 11.815], [2.05, 8.404, 11.974], [3.595, 8.761, 12.338], [0.452, 0.403, 5.65], [9.184, 1.755, 11.655], [10.4, 6.648, 6.207], [6.131, 1.59, 6.331], [0.752, 5.147, 10.089], [8.735, 7.819, 12.598], [1.228, 3.154, 5.256], [1.186, 5.326, 11.668], [7.602, 1.926, 6.89], [0.953, 1.858, 6.217], [10.312, 7.54, 10.301], [5.069, 4.354, 5.699], [8.764, 5.72, 9.595], [5.381, 8.725, 10.442], [6.761, 2.429, 11.178], [2.431, 1.623, 6.826], [10.278, 2.245, 7.271], [10.492, 0.772, 11.436], [7.923, 1.532, 10.619], [3.51, 1.493, 8.018], [5.62, 2.829, 5.379], [5.017, 1.381, 7.484], [7.608, 8.511, 13.559], [6.538, 4.015, 11.149], [8.871, 6.285, 5.721], [3.897, 5.131, 11.142], [0.744, 0.962, 10.001], [7.275, 6.494, 6.062], [4.585, 6.505, 11.644], [9.196, 8.349, 11.121], [2.263, 4.556, 7.317], [8.531, 4.134, 7.646], [7.215, 0.124, 10.437], [10.399, 9.663, 6.583], [6.222, 5.468, 5.307], [3.064, 0.186, 8.828], [10.478, 4.889, 12.634], [7.186, 9.444, 6.643], [0.896, 9.338, 16.156], [4.087, 10.287, 23.935], [0.879, 9.146, 19.338], [9.35, 8.275, 19.676], [9.323, 2.64, 21.933], [7.583, 7.847, 23.889], [7.589, 10.289, 23.938], [5.834, 3.888, 23.517], [5.822, 2.896, 19.79], [7.586, 1.229, 22.412], [0.645, 1.488, 16.233], [7.664, 1.502, 20.134], [4.085, 2.594, 23.884], [0.668, 0.002, 17.668], [4.089, 6.474, 22.412], [9.336, 0.11, 22.124], [5.998, 4.29, 18.261], [4.084, 5.037, 23.943], [0.397, 6.732, 20.134], [2.329, 2.634, 21.932], [0.589, 5.034, 23.947], [9.331, 7.888, 21.932], [5.838, 0.111, 22.12], [2.269, 1.19, 18.523], [5.979, 9.617, 18.278], [7.776, 7.856, 15.065], [2.252, 2.612, 19.868], [9.132, 4.247, 18.079], [3.326, 10.159, 16.972], [5.839, 9.139, 23.51], [5.832, 2.637, 21.929], [4.273, 5.496, 18.36], [7.584, 5.038, 23.947], [9.434, 2.871, 19.841], [3.871, 3.91, 19.552], [0.579, 2.592, 23.888], [9.333, 3.888, 23.522], [5.887, 8.193, 19.766], [5.838, 5.358, 22.128], [4.141, 1.501, 20.316], [7.586, 6.477, 22.417], [4.156, 6.687, 20.246], [1.986, 5.993, 14.536], [2.34, 9.136, 23.51], [0.59, 6.471, 22.415], [7.628, 0.348, 18.424], [3.644, 4.907, 16.619], [2.345, 7.883, 21.925], [7.579, 2.595, 23.89], [4.093, 7.844, 23.883], [9.338, 5.362, 22.135], [2.348, 7.862, 19.85], [4.086, 1.225, 22.41], [0.461, 5.588, 18.245], [0.766, 4.012, 19.537], [5.595, 10.496, 15.391], [0.511, 1.598, 20.42], [0.595, 7.842, 23.882], [7.629, 4.771, 12.071], [2.338, 5.356, 22.125], [9.337, 9.14, 23.515], [0.901, 4.23, 16.726], [6.131, 8.226, 12.962], [0.587, 10.283, 23.941], [9.624, 2.847, 16.446], [4.249, 0.292, 18.552], [7.656, 6.825, 20.281], [2.334, 0.108, 22.121], [0.585, 1.224, 22.414], [2.335, 3.887, 23.518], [2.548, 3.253, 14.588], [5.839, 7.886, 21.925], [3.019, 0.485, 14.289], [10.042, 2.67, 14.429], [7.639, 3.992, 20.204], [3.929, 9.978, 15.332], [1.445, 1.658, 14.374], [2.277, 4.629, 15.564], [9.249, 9.609, 18.076], [7.67, 9.32, 20.026], [8.872, 3.895, 13.333], [3.657, 8.264, 15.144], [1.164, 8.712, 13.307], [7.092, 1.035, 14.717], [7.524, 5.445, 18.807], [0.365, 6.839, 16.426], [1.707, 7.893, 15.057], [5.818, 1.597, 18.291], [5.94, 6.797, 18.294], [8.946, 6.774, 18.038], [8.776, 4.786, 15.31], [3.932, 9.164, 19.74], [8.028, 1.383, 16.449], [9.006, 6.651, 15.901], [2.324, 6.455, 18.374], [1.028, 1.054, 12.583]]}, "structure_after_r2SCAN": {"cell_angstrom": [10.5, 10.5, 29.0], "elements": "O O O O O O Si O O O O Si O Si O O O O O O Si Si O O O Si O O Si Si O O Si O O O Si Si O O O Si O Si O Si O O O O O Si Si Si O O Si Si O Si O Si O Si O O O Si O O O Si O O O Hf O O O Hf Hf Hf O O O Hf Hf O O O O O O O O O O O Hf O O Hf O Hf O Hf O O Hf Hf O O Hf O O Hf Hf Hf O O O O O Hf Hf Hf O O O O O O Hf O O O Hf Hf O O Hf Hf O O O O O Ge Sn Ge O O Sn O O Sn Sn O Sn O O O O O O Sn O O", "tags": "100011010110110101000100011010111101001101001011100110001101101100100010121122221211212212122221111112212112212121122112222121111212211211122212111111111111111111111111", "positions_angstrom": [[7.83, 10.148, 13.747], [0.661, 9.747, 8.029], [6.392, 0.08, 5.764], [7.056, 6.276, 7.654], [9.845, 9.833, 11.354], [6.613, 4.457, 9.577], [3.548, 4.322, 8.275], [9.991, 2.083, 18.14], [1.014, 5.761, 5.406], [1.839, 9.176, 10.485], [7.451, 2.885, 13.942], [2.032, 4.522, 5.705], [1.968, 6.813, 11.594], [6.796, 9.253, 9.759], [0.21, 8.219, 5.911], [8.617, 2.009, 9.257], [8.786, 9.761, 6.753], [3.71, 5.316, 9.534], [6.623, 9.384, 8.178], [3.448, 2.837, 8.923], [7.683, 5.137, 8.584], [5.02, 8.025, 11.845], [4.848, 4.446, 7.306], [6.923, 8.059, 5.828], [3.56, 4.6, 5.053], [10.274, 6.187, 9.38], [5.056, 4.052, 11.604], [0.083, 6.417, 7.817], [1.576, 10.236, 9.299], [8.781, 2.547, 7.778], [8.002, 8.262, 10.112], [2.604, 4.469, 11.79], [2.128, 8.387, 11.868], [3.655, 8.746, 12.289], [0.452, 0.403, 5.65], [9.246, 1.752, 11.662], [10.4, 6.648, 6.207], [6.131, 1.59, 6.331], [0.759, 5.103, 10.049], [8.774, 7.887, 12.604], [1.228, 3.154, 5.256], [1.262, 5.352, 11.59], [7.602, 1.926, 6.89], [0.953, 1.858, 6.217], [10.357, 7.497, 10.34], [5.069, 4.354, 5.699], [8.764, 5.729, 9.594], [5.457, 8.694, 10.435], [6.824, 2.433, 11.208], [2.431, 1.623, 6.826], [10.278, 2.245, 7.271], [10.557, 0.783, 11.424], [7.972, 1.531, 10.633], [3.51, 1.493, 8.018], [5.62, 2.829, 5.379], [5.017, 1.381, 7.484], [7.639, 8.554, 13.566], [6.585, 4.015, 11.155], [8.871, 6.285, 5.721], [3.955, 5.12, 11.146], [0.77, 0.981, 9.977], [7.275, 6.494, 6.062], [4.682, 6.478, 11.652], [9.253, 8.363, 11.115], [2.263, 4.556, 7.317], [8.531, 4.134, 7.646], [7.254, 0.121, 10.469], [10.399, 9.663, 6.583], [6.222, 5.468, 5.307], [3.064, 0.186, 8.828], [10.565, 5.078, 12.629], [7.186, 9.444, 6.643], [1.322, 9.41, 16.033], [4.638, 10.671, 23.758], [1.446, 9.523, 19.253], [9.907, 8.635, 19.508], [9.874, 3.025, 21.756], [8.134, 8.231, 23.712], [8.14, 10.674, 23.76], [6.386, 4.272, 23.34], [6.365, 3.256, 19.629], [8.137, 1.614, 22.235], [0.987, 1.664, 16.102], [8.182, 1.876, 20.043], [4.636, 2.978, 23.707], [1.353, 0.185, 17.455], [4.64, 6.859, 22.234], [9.887, 0.495, 21.946], [6.537, 4.648, 18.095], [4.635, 5.422, 23.766], [0.95, 7.085, 19.93], [2.88, 3.018, 21.755], [1.141, 5.418, 23.77], [9.882, 8.272, 21.754], [6.389, 0.496, 21.943], [2.884, 1.68, 18.223], [6.517, 9.974, 18.117], [7.88, 7.856, 15.046], [2.794, 2.984, 19.667], [9.65, 4.65, 17.942], [3.523, 10.184, 17.078], [6.39, 9.524, 23.332], [6.383, 3.022, 21.752], [4.78, 5.809, 18.182], [8.136, 5.423, 23.77], [9.971, 3.286, 19.694], [4.435, 4.293, 19.453], [1.131, 2.976, 23.71], [9.884, 4.273, 23.344], [6.411, 8.564, 19.584], [6.389, 5.743, 21.95], [4.679, 1.829, 20.114], [8.137, 6.862, 22.24], [4.679, 7.046, 20.056], [2.622, 6.107, 14.419], [2.891, 9.521, 23.333], [1.141, 6.856, 22.237], [8.206, 0.702, 18.341], [4.09, 4.965, 16.566], [2.896, 8.268, 21.748], [8.13, 2.98, 23.713], [4.644, 8.229, 23.706], [9.889, 5.746, 21.958], [2.912, 8.217, 19.65], [4.637, 1.61, 22.232], [0.976, 5.924, 18.029], [1.313, 4.387, 19.338], [5.6, 11.081, 15.699], [1.075, 1.981, 20.222], [1.146, 8.227, 23.704], [7.705, 4.793, 12.032], [2.889, 5.74, 21.947], [9.888, 9.525, 23.338], [1.35, 4.422, 16.574], [6.176, 8.238, 12.968], [1.139, 10.668, 23.763], [10.037, 3.118, 16.339], [4.79, 0.66, 18.341], [8.193, 7.191, 20.118], [2.885, 0.492, 21.944], [1.136, 1.608, 22.237], [2.887, 4.272, 23.34], [2.952, 3.305, 14.489], [6.39, 8.271, 21.748], [3.139, 0.489, 14.254], [10.333, 2.854, 14.313], [8.166, 4.378, 20.058], [4.114, 10.162, 15.389], [1.703, 1.83, 14.214], [2.767, 4.721, 15.446], [9.856, 9.986, 17.976], [8.212, 9.664, 19.865], [9.002, 3.992, 13.284], [4.056, 8.453, 15.114], [1.254, 8.636, 13.22], [7.264, 1.194, 14.807], [8.038, 5.824, 18.66], [0.73, 6.906, 16.07], [2.119, 7.975, 14.885], [6.384, 1.961, 18.149], [6.447, 7.144, 18.128], [9.463, 7.149, 17.85], [9.042, 4.919, 15.241], [4.488, 9.55, 19.588], [8.46, 1.554, 16.333], [9.333, 6.813, 15.727], [2.843, 6.83, 18.122], [1.136, 1.051, 12.543]]}, "run_times": ["melt and quench of 2 cells with the learned potential PET-MAD, 64 runs (168 atoms): 3,478 to 8,667 s each on 4 vCPUs (AMD EPYC).", "r²SCAN relaxation, 128 runs (168 atoms): 98 to 833 s each on 16 vCPUs (AMD EPYC, Intel Xeon).", "HSE06 single point, 4 runs (168 atoms): 520 to 907 s each on 16 vCPUs (AMD EPYC, Intel Xeon)."]}